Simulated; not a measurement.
{"reaction": "BiMe2(OiPr) → BiMe2 + OiPr", "what": "Loss of OiPr from isopropoxodimethylbismuth as a radical, in the gas", "ligands": {"Me": "methyl", "OiPr": "isopropoxo"}, "about": "Each species is calculated as one uncharged molecule in vacuum, in its lowest form found, whatever its form in a real solid, liquid or vapour. Molecules are chosen to fill series, and some have never been made.", "series": ["Loss of OiPr from MMe2(OiPr) as a radical, in the gas", "Loss of X from BiMe2X as a radical, in the gas", "Loss of OiPr from Bi(OiPr)Z2 as a radical, in the gas"], "method": {"program": "The DFT code, in Gaussian basis sets, with all electrons and scalar relativity (X2C).", "structures": "Shapes, conformers and spins were searched with the learned potential OrbMol-v2. The lowest few of each spin were then relaxed in PBE0-D3(BJ), which also gave the harmonic vibrations. That used x2c-TZVPPall on C and H, and the energies' basis on other atoms.", "energies": "Single points on those structures, each with a search for lower electronic states, in x2c-TZVPPall (quadruple zeta from K on) with added diffuse functions, and with no counterpoise correction. Open shells are unrestricted, and so is a singlet where that lowers it. Each species has the spin that is lowest in ωB97M-V, which is the main method. ωB97M(2) is a double hybrid.", "CCSD(T)": "On restricted Hartree–Fock orbitals, in x2c-TZVPPall, plus MP2's change on going to x2c-QZVPPall with added diffuse functions. Hf to Hg instead have cc-pwCVTZ-PP and cc-pwCVQZ-PP, with core potentials. The valence is correlated, with any shells just under it, and the rest is frozen. It isn't extrapolated to a complete basis.", "thermal_terms": "An ideal gas at 1 bar, of rigid rotors with PBE0-D3(BJ)'s unscaled harmonic vibrations. The entropy of modes under about 100 cm⁻¹ is damped by Grimme's formula. Only one conformer counts, so entropies and free energies of floppy molecules are rough. All the methods share these terms, and the spin–orbit shift.", "charges_and_bond_orders": "Intrinsic charges and spin populations come from the DFT code's own form of intrinsic atomic orbitals, and bond orders are Wiberg–Mayer indices in similar orbitals.", "spin_orbit_coupling": "Its shift is that of self-consistent two-component PBE0, in a triple-zeta basis with spin–orbit core potentials on heavy atoms. A light degenerate radical has its first-order lowering instead, and a free F, Cl or Br atom has its hydride's shift plus that lowering (an atom's from the DFT code's built-in PBE atom)."}, "check_against_measurements": "This reaction counts as unchecked, as the check had too few cases like it. On 36 measured main-group bond enthalpies (nearly all to H, halogens or alkyls, and none of them to Ga or In), ωB97M-V is off by a mean of 10 kJ/mol (3.1%), and passes the marks that were set beforehand.", "check_of_the_search": "Of 139 random reactions that were searched again, with 2.5 times the effort and other random starts, 0 of 263 species and 2 of 32 saddles came out over 4 kJ/mol lower. The largest fall in a barrier was 41 kJ/mol (13%). The reaction enthalpies moved by a mean of 0.1 kJ/mol (0.04%). That leaves out 1 whose repeat hadn't ended.", "products_less_reactants": {"enthalpy_at_298_K_kJ_per_mol": {"ωB97M-V": 253.4, "PBE0-D3(BJ)": 244.2, "r²SCAN-D4": 243.0, "ωB97M(2)": 265.6, "CCSD(T)": 265.0}, "agreement": "The 5 values agree on its sign. They span 23 kJ/mol, or 9% of ωB97M-V's.", "its_parts_kJ_per_mol": {"ωB97M-V electronic energy": 272.3, "spin–orbit shift": -9.7, "PBE0-D3(BJ) zero-point energy": -9.3, "heating to 298 K": 0.2}, "PBE0-D3(BJ)_entropy_at_298_K_J_per_mol_K": 174, "ωB97M-V_Gibbs_energy_at_1_bar_kJ_per_mol": {"298 K": 201, "500 K": 164, "700 K": 127}, "D3(BJ)_dispersion's_part_of_PBE0's_value_kJ_per_mol": 13.2}, "the_broken_bond_in_PBE0-D3(BJ)": {"ligand": "OiPr", "distances_Å": {"Bi–O": 2.085}, "bond_order": 0.72, "relaxed_force_constant_N_per_m": 251, "ligand's_intrinsic_charge_e": -0.5, "ligand's_Bader_charge_e": -0.61, "electronic_energy_to_part_the_unrelaxed_fragments_kJ_per_mol": 268, "their_relaxation_afterwards_kJ_per_mol": {"the rest": -1, "the ligand": -5}}, "ceilings_on_the_rate": {"method": "A rough ceiling, as no path was searched: the equilibrium constant, times the rate at which the two products would rejoin if every collision of hard spheres 5 Å across did so, and at most kT/h. A barrier to rejoining, a change of spin or the need to line up makes the real rate lower, perhaps by powers of ten. It's the forward rate alone, in the high-pressure limit, so a small molecule at a reactor's pressure can be far slower, and a surface far faster. The rates aren't checked against measurements, and an error of 10 kJ/mol changes one 8-fold at 300 °C. The methods share their entropies, whose error can be tenfold too, and isn't in the spread.", "200 °C": {"log10_of_the_rate_per_s": {"ωB97M-V": -8.9, "PBE0-D3(BJ)": -7.9, "r²SCAN-D4": -7.8, "ωB97M(2)": -10.3, "CCSD(T)": -10.2}, "spread_across_methods_in_powers_of_ten": 2.5, "in_ωB97M-V": {"set_by": "the products' parting", "ΔH_kJ_per_mol": 252, "log10_of_the_prefactor_of_exp(−ΔH/RT)_per_s": 18.9}}, "300 °C": {"log10_of_the_rate_per_s": {"ωB97M-V": -4.0, "PBE0-D3(BJ)": -3.2, "r²SCAN-D4": -3.1, "ωB97M(2)": -5.1, "CCSD(T)": -5.1}, "spread_across_methods_in_powers_of_ten": 2.1, "in_ωB97M-V": {"set_by": "the products' parting", "ΔH_kJ_per_mol": 250, "log10_of_the_prefactor_of_exp(−ΔH/RT)_per_s": 18.8}}, "400 °C": {"log10_of_the_rate_per_s": {"ωB97M-V": -0.6, "PBE0-D3(BJ)": 0.2, "r²SCAN-D4": 0.2, "ωB97M(2)": -1.5, "CCSD(T)": -1.5}, "spread_across_methods_in_powers_of_ten": 1.8, "in_ωB97M-V": {"set_by": "the products' parting", "ΔH_kJ_per_mol": 249, "log10_of_the_prefactor_of_exp(−ΔH/RT)_per_s": 18.8}}}, "species": [{"species": "BiMe2(OiPr)", "name": "isopropoxodimethylbismuth", "formula": "C5H13BiO", "spin": "singlet", "starts_relaxed": {"by the learned potential": 32, "by DFT, until clearly higher": 3}, "in_PBE0-D3(BJ)": {"bonds_to_the_centre": [{"ligand": "Me", "count": 1, "distances_Å": {"Bi–C": 2.243}, "bond_order": 0.93, "relaxed_force_constant_N_per_m": 182, "ligand's_intrinsic_charge_e": -0.24}, {"ligand": "Me", "count": 1, "distances_Å": {"Bi–C": 2.232}, "bond_order": 0.95, "relaxed_force_constant_N_per_m": 190, "ligand's_intrinsic_charge_e": -0.23}, {"ligand": "OiPr", "count": 1, "distances_Å": {"Bi–O": 2.085}, "bond_order": 0.72, "relaxed_force_constant_N_per_m": 251, "ligand's_intrinsic_charge_e": -0.5}], "angles_degrees": {"C–Bi–C": [92], "C–Bi–O": [90, 94]}, "centre's_charge_e": {"intrinsic": 0.97, "Bader": 1.22}, "dipole_moment_D": 1.78, "highest_filled_level_eV": -6.71, "orbital_gap_eV": 6.01, "zero_point_energy_kJ_per_mol": 443.4, "entropy_at_298_K_J_per_mol_K": 458, "strongest_harmonic_infrared_bands_[cm⁻¹,km/mol]": [[997, 78], [1167, 116], [2938, 61], [3103, 44], [3127, 52]], "atoms_Å": "Bi 0.000 0.000 0.000; C 0.964 -1.412 -1.451; H 0.360 -2.318 -1.466; H 1.978 -1.643 -1.124; H 0.991 -0.966 -2.444; C 0.002 -1.531 1.625; H -0.455 -1.123 2.524; H -0.584 -2.373 1.258; H 1.024 -1.846 1.835; C -2.218 0.458 -2.695; C -2.727 0.328 -1.268; C -4.153 -0.185 -1.233; O -1.940 -0.565 -0.516; H -2.204 -0.523 -3.175; H -1.201 0.861 -2.717; H -2.850 1.127 -3.282; H -2.714 1.330 -0.807; H -4.204 -1.173 -1.695; H -4.825 0.487 -1.771; H -4.498 -0.273 -0.202"}}, {"species": "BiMe2", "name": "dimethylbismuth", "formula": "C2H6Bi", "spin": "doublet", "⟨S²⟩_in_ωB97M-V": 0.753, "starts_relaxed": {"by the learned potential": 16, "by DFT, until clearly higher": 1}, "in_PBE0-D3(BJ)": {"bonds_to_the_centre": [{"ligand": "Me", "count": 2, "distances_Å": {"Bi–C": 2.253}, "bond_order": 0.97, "relaxed_force_constant_N_per_m": 180, "ligand's_intrinsic_charge_e": -0.23}], "angles_degrees": {"C–Bi–C": [92]}, "centre's_charge_e": {"intrinsic": 0.46, "Bader": 0.62}, "centre's_intrinsic_spin_population": 1.03, "dipole_moment_D": 0.12, "highest_filled_level_eV": -5.34, "orbital_gap_eV": 3.03, "zero_point_energy_kJ_per_mol": 186.1, "entropy_at_298_K_J_per_mol_K": 333, "strongest_harmonic_infrared_bands_[cm⁻¹,km/mol]": [[478, 44], [803, 18], [1453, 11], [3060, 27], [3169, 14]], "atoms_Å": "Bi 0.000 0.000 0.000; C 0.480 -0.952 -1.985; H -0.381 -0.852 -2.646; H 0.712 -2.006 -1.841; H 1.336 -0.442 -2.425; C -0.292 2.024 -0.948; H -1.078 1.960 -1.699; H 0.639 2.332 -1.423; H -0.571 2.747 -0.183"}}, {"species": "OiPr", "name": "isopropoxyl radical", "formula": "C3H7O", "smiles": "CC(C)[O]", "spin": "doublet", "⟨S²⟩_in_ωB97M-V": 0.754}], "run_times": ["search over shapes, conformers and spins, with the learned potential OrbMol-v2, 3 runs (9 to 20 atoms): 14 to 123 s each on 4 vCPUs (AMD EPYC).", "PBE0-D3(BJ) relaxations and vibrations, in the DFT code (20 atoms): 405 s on 8 vCPUs (AMD EPYC).", "single points in four functionals, with PBE0's charges and bond orders, in the DFT code (20 atoms): 169 s on 8 vCPUs (AMD EPYC).", "PBE0-D3(BJ) relaxations and vibrations, in the DFT code, 2 runs (9 to 11 atoms): 35 to 160 s each on 4 vCPUs (AMD EPYC).", "single points in four functionals, with PBE0's charges and bond orders, in the DFT code, 2 runs (9 to 11 atoms): 49 to 63 s each on 4 vCPUs (AMD EPYC).", "PBE0 single points without and with spin–orbit coupling, in the DFT code (20 atoms): 17 s on 8 vCPUs (AMD EPYC).", "CCSD(T) in a triple-zeta basis, and MP2 in a quadruple-zeta one, in the DFT code (20 atoms): 289 s on 32 vCPUs (Intel Xeon).", "PBE0 single points without and with spin–orbit coupling, in the DFT code, 2 runs (9 to 11 atoms): 11 to 33 s each on 4 vCPUs (AMD EPYC).", "CCSD(T) in a triple-zeta basis, and MP2 in a quadruple-zeta one, in the DFT code (9 atoms): 61 s on 16 vCPUs (AMD EPYC).", "CCSD(T) in a triple-zeta basis, and MP2 in a quadruple-zeta one, in the DFT code (11 atoms): 95 s on 8 vCPUs (AMD EPYC).", "PBE0-D3(BJ) single points of the two unrelaxed fragments, in the DFT code (9 atoms): 11 s on 8 vCPUs (AMD EPYC)."]}